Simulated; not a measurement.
{"formula": "SbSeBr", "space_group": "Pnma", "property": "Mössbauer parameters", "of": {"nucleus": "121Sb"}, "method": {"name": "r²SCAN+rVV10", "program": "dft", "known_error": "In our tests its isomer shifts missed 16 measured ones by 0.5 mm/s on average, and its quadrupole couplings missed 83 measured ones of various elements, three of them Sb's, by 10% in the median."}, "notes": ["The parameters are for atoms at rest. Velocities are for the γ ray of 37.13 keV. The coupling is eQVzz, for the ground level's tabulated quadrupole moment Q of −543 mb (Stone, IAEA, INDC(NDS)-0833, 2021).", "The isomer shift is against InSb, from the density at the nucleus by a straight line that is fitted to the measured shifts of 16 sites. In our tests that line put InSb itself at +0.47 mm/s, and not at zero. How well it ranks similar crystals hasn't been tested.", "Spin–orbit coupling is left out, which can move the gradients at and beside Sb. In our tests it moved some heavy elements' by next to nothing, and Bi's in Bi₂Se₃ by over half.", "The remaining notes are on the crystal's structure and ground state.", "The gap in r²SCAN+rVV10 is typically 20 to 30% too narrow, by our tests."], "structure": {"cell": {"a": 8.437, "b": 4.013, "c": 10.245}, "sites": [["Sb", "4c", 0.1168, 0.25, 0.1359], ["Se", "4c", 0.3254, 0.25, 0.4544], ["Br", "4c", 0.0207, 0.25, 0.6836]], "relaxed_in": "r²SCAN+rVV10", "starting_structure": "a calculated one from the Materials Project"}, "values": {"sites": {"Sb": {"isomer_shift_mm_per_s": -6.68, "quadrupole_coupling_mm_per_s": 8.87, "Vzz_1e21_V_per_m2": -20.2, "asymmetry": 0.12, "Vzz_axis": "at 16° to its shortest bond (to Se)"}}}, "ground_state": {"method": "r²SCAN+rVV10", "program": "dft", "energy_above_hull_meV_per_atom": 0, "magnetic_order": "none"}, "notes_on_the_results": {"notes": ["By Löwdin's projections, Sb's valence shell holds 1.91 s and 2.39 p electrons, of which the p orbital along the axis of Vzz holds 0.90 electrons, and the two across it 0.75 each on average. These counts move charge from anions to cations, so they compare only between sites with like neighbours, and to about 0.03 electron. In our tests an imbalance of under 0.2 electron followed the gradient poorly. In a few test crystals an s electron was worth about −19 mm/s of shift, and a p electron +1."]}, "run_times": {"this_property": ["r²SCAN+rVV10 single point with electric field gradients (12 atoms, 120 k-points): 34 s on 4 vCPUs (Intel Xeon).", "r²SCAN+rVV10 single point (12 atoms, 120 k-points): 70 s on 4 vCPUs (Intel Xeon).", "Together these used 6.9 vCPU-minutes."]}}